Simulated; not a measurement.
{"material": "amorphous SiO₂/largely crystalline HfO₂ with an oxide layer of 50% Ba and 50% Tl, at 10.9×10¹⁴ cations/cm²", "family": "thinner and thicker dipole layers between amorphous silica and largely crystalline hafnia", "design": {"dopant": "Tl", "codopant": "Ba", "share": 50, "cations": 12}, "added_cations_1e14_per_cm2": {"Ba": 5.44, "Tl": 5.44}, "method": "Learned potentials made this structure. NEP89 quenched the two films, and PET-MAD relaxed them, and then, with every mass set to 25 u, melted the middle of the stack at 5000 K, held it at 3200 K for 4.5 ps, cooled it to 1400 K in 9 ps and then to 100 K, and relaxed it. r²SCAN at 500 eV (PAW, Γ point, dipole correction) then relaxed it for up to 12 steps, towards 0.12 eV/Å. Atoms tagged 0 stayed where the potentials put them, and those tagged 2 moved as one body. The undoped stacks' and crystalline oxides' values were calculated beforehand in the DFT code, with the same PAW files. A threshold shift is the vacuum step of a blank, which is the same stack with a layer of HfO₂, less this stack's. The blank's layer has as many cations as this one. What HSE06 adds to the blank is taken from a blank with eight. No cell was tested for whether bonds still join the silica to the hafnia.", "check_against_measurements": "At this dose the method failed its check. With La, Al and Y, mean shifts from the blank were 0.37 V off, where predicting no shift gives 0.29, though the three came out in the measured order. From the stack with no layer, which wasn't the check's zero, they were 0.20 V off. The measured values were interpolated or scaled from other doses, and the other elements and quantities are unchecked at this one. No measured shift was compared for Ba. No measured shift was compared for Tl.", "limits": "There is no silicon channel, gate metal or fixed charge, and the layer was put at the interface by hand. The potentials have no explicit long-range electrostatics. PET-MAD's energies favour large dipoles more than r²SCAN's do, so it probably exaggerates differences between layers. The slab's free faces can set its gap. The melt's height is fixed by an assumed volume for each oxide, which the added thickness mostly repeats.", "note": "This is one small glass. Its step scatters from glass to glass by 0.6 to 1.2 V, depending on the layer, so only the mean of many is a prediction. A state's shares are as the DFT code divides it among the atoms, and another division would give other shares.", "zero_of_the_shifts": "The blank only adds HfO₂ to HfO₂, which should shift nothing, yet its vacuum step lies 0.41 ± 0.05 V from that of the stack with no layer, for an unknown cause. So the zero of these shifts is unsure by about that much, and those from the blank were mostly more negative than the measured ones.", "threshold_shift_of_all_cells_V": {"mean": -1.543, "standard_error": 0.081, "cells": 124, "mean_from_the_stack_with_no_layer": -1.138}, "r2SCAN": {"vacuum_step_hafnia_less_silica_eV": 0.554, "slab_gap_eV": 2.993, "highest_filled_state_shares": {"Si": 0.0, "O": 0.95, "Hf": 0.05, "Tl": 0.0, "Ba": 0.0}, "lowest_empty_state_shares": {"Si": 0.02, "O": 0.36, "Hf": 0.01, "Tl": 0.53, "Ba": 0.09}, "threshold_shift_V": -3.137, "largest_force_left_eV_per_angstrom": 0.485, "dopants": {"Ba": {"effective_coordination_number": 6.26, "oxygen_bond_angstrom": 2.761, "share_of_its_oxygens_on_Si": 0.58, "share_of_its_oxygens_on_Hf": 0.58}, "Tl": {"effective_coordination_number": 2.82, "oxygen_bond_angstrom": 2.542, "share_of_its_oxygens_on_Si": 0.64, "share_of_its_oxygens_on_Hf": 0.36}}, "Si_O_Si_bridges": 41, "oxygens_on_one_Si": 14, "O_O_bonds": 0}, "structure_from_the_learned_potentials": {"cell_angstrom": [10.5, 10.5, 31.0], "elements": "Si O O O O O Si O O O O O Si Si O Si O O O Si O O O Si O Si Si Si O O Si Si O Si Si Si O O O Si Si O Si O O Si O O O O O Si O Si O O O O Si O Si O Si O O O O O O O O O O O O O O O Hf Hf O O O O O Hf Hf Hf Hf O O O O O O O Hf O Hf Hf O Hf O Hf Hf O O O O O Hf O O O O O O Hf O O O Hf O O Hf Hf O Hf O O Hf O Hf Hf O Hf O O O O O O Hf Hf Tl O Ba Tl O Ba O Tl Tl O O O Tl O Ba Ba Ba O Ba O Tl", "tags": "110111110011111110000100100001110110001000001000001010101010001011100111111222121221212111212211212222212221112112122112121111122212212211122211111111111111111111111", "positions_angstrom": [[10.071, 2.262, 11.863], [5.362, 5.732, 15.762], [5.498, 1.942, 7.877], [3.018, 6.191, 10.825], [4.23, 2.867, 15.103], [3.459, 8.421, 9.629], [2.655, 7.008, 9.443], [0.09, 3.752, 12.029], [8.62, 5.064, 6.777], [3.021, 6.167, 8.083], [3.999, 1.938, 12.587], [8.486, 1.936, 12.182], [4.766, 8.849, 10.471], [7.125, 2.777, 12.041], [4.127, 5.936, 13.3], [8.961, 7.066, 17.764], [5.578, 5.67, 10.919], [2.45, 4.68, 5.874], [6.457, 4.384, 8.106], [3.416, 8.642, 6.338], [3.221, 0.674, 7.517], [7.985, 5.843, 9.449], [1.993, 8.897, 7.134], [6.089, 3.212, 7.054], [8.408, 5.691, 18.44], [8.752, 9.887, 7.399], [2.376, 6.126, 6.568], [6.188, 8.374, 7.889], [5.011, 3.895, 6.051], [3.691, 1.772, 9.981], [4.066, 6.274, 14.977], [4.664, 1.42, 11.211], [9.232, 0.253, 6.1], [7.241, 5.693, 10.923], [4.987, 1.967, 14.034], [0.744, 7.982, 7.66], [3.233, 3.182, 7.869], [9.786, 8.64, 7.571], [1.102, 7.489, 9.206], [7.53, 5.58, 7.893], [8.826, 3.444, 6.678], [0.48, 1.343, 7.717], [0.002, 1.269, 6.157], [3.533, 9.895, 5.308], [2.629, 5.64, 15.43], [3.462, 3.5, 6.27], [7.404, 2.807, 6.207], [4.726, 8.61, 7.271], [8.807, 0.345, 8.718], [3.287, 2.171, 5.363], [4.748, 7.948, 11.824], [3.953, 1.818, 8.418], [9.535, 0.314, 15.257], [2.821, 0.724, 5.91], [10.374, 2.856, 15.221], [9.991, 2.781, 5.75], [6.141, 2.016, 10.975], [9.069, 2.975, 8.22], [4.389, 6.356, 11.762], [6.768, 6.92, 7.471], [9.789, 1.638, 8.777], [0.836, 6.633, 6.73], [0.169, 1.347, 14.718], [7.237, 9.408, 7.225], [4.746, 10.302, 11.136], [0.318, 1.314, 12.997], [10.301, 1.748, 10.304], [3.229, 7.18, 5.657], [1.272, 0.677, 5.396], [7.834, 6.815, 11.877], [7.579, 4.215, 11.5], [6.061, 8.612, 9.51], [0.999, 4.365, 20.342], [8.926, 8.334, 18.795], [8.93, 1.896, 22.014], [10.076, 5.405, 25.643], [2.019, 5.411, 25.682], [7.587, 3.663, 23.874], [2.445, 1.774, 20.261], [0.871, 0.156, 25.263], [8.287, 1.841, 18.046], [10.113, 3.655, 23.686], [2.02, 8.905, 25.683], [3.889, 7.819, 15.46], [4.821, 5.417, 25.624], [10.246, 0.267, 21.637], [3.451, 8.91, 24.148], [10.156, 3.638, 21.605], [1.897, 7.211, 16.778], [2.638, 5.676, 18.146], [4.822, 1.916, 25.626], [3.688, 8.908, 21.956], [10.113, 7.157, 23.686], [4.862, 7.162, 23.666], [0.955, 1.986, 21.6], [3.721, 1.869, 22.026], [8.704, 5.413, 24.17], [4.176, 7.254, 19.887], [8.704, 1.913, 24.17], [0.871, 7.158, 25.265], [7.589, 7.165, 23.875], [6.112, 0.165, 25.258], [4.821, 8.914, 25.622], [2.649, 8.785, 20.135], [0.873, 3.657, 25.265], [2.333, 0.157, 23.865], [4.861, 3.66, 23.67], [1.512, 7.252, 20.499], [6.902, 7.161, 20.15], [3.646, 5.438, 21.933], [6.114, 3.664, 25.257], [8.9, 5.249, 21.94], [6.254, 8.943, 21.848], [7.261, 5.415, 25.687], [3.789, 0.223, 19.949], [2.336, 3.66, 23.868], [10.076, 8.913, 25.642], [7.83, 9.002, 20.446], [6.156, 5.305, 21.735], [2.023, 1.906, 25.682], [9.067, 0.255, 20.029], [6.114, 7.165, 25.255], [6.207, 1.895, 21.516], [1.252, 10.241, 20.399], [5.252, 7.157, 21.589], [7.662, 5.205, 20.319], [2.495, 8.675, 18.053], [3.452, 1.91, 24.151], [7.264, 1.916, 25.692], [7.585, 0.166, 23.876], [5.019, 3.581, 21.483], [7.261, 8.916, 25.688], [3.452, 5.412, 24.15], [5.125, 0.16, 21.508], [2.333, 7.16, 23.863], [8.703, 8.916, 24.169], [9.046, 9.082, 22.009], [1.676, 0.928, 15.156], [3.614, 3.524, 19.992], [4.86, 0.163, 23.669], [10.081, 1.907, 25.639], [10.112, 0.153, 23.683], [2.524, 5.61, 20.164], [7.696, 1.843, 19.917], [7.998, 9.283, 11.759], [8.018, 7.489, 16.501], [5.554, 8.024, 17.592], [10.326, 6.129, 11.817], [0.0, 6.708, 17.304], [2.042, 3.651, 13.841], [8.946, 3.516, 20.009], [7.662, 5.515, 14.927], [3.367, 0.628, 17.011], [6.296, 2.827, 13.426], [5.192, 0.43, 14.349], [6.538, 10.467, 19.826], [7.56, 1.717, 15.862], [1.15, 8.427, 15.422], [10.43, 10.368, 17.83], [4.523, 3.922, 17.513], [10.413, 3.846, 17.796], [1.74, 1.883, 18.407], [2.946, 9.636, 13.866], [6.366, 3.7, 19.732], [9.529, 8.476, 14.548]]}, "structure_after_r2SCAN": {"cell_angstrom": [10.5, 10.5, 31.0], "elements": "Si O O O O O Si O O O O O Si Si O Si O O O Si O O O Si O Si Si Si O O Si Si O Si Si Si O O O Si Si O Si O O Si O O O O O Si O Si O O O O Si O Si O Si O O O O O O O O O O O O O O O Hf Hf O O O O O Hf Hf Hf Hf O O O O O O O Hf O Hf Hf O Hf O Hf Hf O O O O O Hf O O O O O O Hf O O O Hf O O Hf Hf O Hf O O Hf O Hf Hf O Hf O O O O O O Hf Hf Tl O Ba Tl O Ba O Tl Tl O O O Tl O Ba Ba Ba O Ba O Tl", "tags": "110111110011111110000100100001110110001000001000001010101010001011100111111222121221212111212211212222212221112112122112121111122212212211122211111111111111111111111", "positions_angstrom": [[10.186, 2.128, 11.835], [5.876, 5.176, 15.461], [5.498, 1.942, 7.877], [3.079, 6.043, 10.772], [4.538, 2.418, 15.07], [3.485, 8.324, 9.662], [2.654, 6.949, 9.461], [0.159, 3.596, 12.193], [8.62, 5.064, 6.777], [3.021, 6.167, 8.083], [4.184, 1.784, 12.572], [8.6, 1.726, 12.104], [4.813, 8.701, 10.491], [7.246, 2.549, 11.82], [4.366, 5.565, 13.137], [9.756, 6.56, 17.55], [5.667, 5.464, 10.75], [2.45, 4.68, 5.874], [6.457, 4.384, 8.106], [3.416, 8.642, 6.338], [3.221, 0.674, 7.517], [8.053, 5.854, 9.413], [1.993, 8.897, 7.134], [6.089, 3.212, 7.054], [9.092, 5.223, 18.209], [8.752, 9.887, 7.399], [2.376, 6.126, 6.568], [6.188, 8.374, 7.889], [5.011, 3.895, 6.051], [3.753, 1.672, 9.982], [4.536, 5.784, 14.816], [4.735, 1.215, 11.173], [9.232, 0.253, 6.1], [7.323, 5.448, 10.85], [5.334, 1.782, 13.876], [0.744, 7.982, 7.66], [3.233, 3.182, 7.869], [9.786, 8.64, 7.571], [1.118, 7.478, 9.199], [7.53, 5.58, 7.893], [8.826, 3.444, 6.678], [0.48, 1.343, 7.717], [0.002, 1.269, 6.157], [3.533, 9.895, 5.308], [3.101, 5.204, 15.348], [3.462, 3.5, 6.27], [7.404, 2.807, 6.207], [4.726, 8.61, 7.271], [8.807, 0.345, 8.718], [3.287, 2.171, 5.363], [4.86, 7.709, 11.777], [3.953, 1.818, 8.418], [9.76, -0.203, 14.897], [2.821, 0.724, 5.91], [10.546, 2.346, 15.128], [9.991, 2.781, 5.75], [6.248, 1.668, 10.878], [9.069, 2.975, 8.22], [4.505, 6.118, 11.641], [6.768, 6.92, 7.471], [9.789, 1.638, 8.777], [0.836, 6.633, 6.73], [0.384, 0.893, 14.468], [7.237, 9.408, 7.225], [4.656, 10.11, 11.213], [0.46, 1.05, 12.781], [10.401, 1.796, 10.243], [3.229, 7.18, 5.657], [1.272, 0.677, 5.396], [7.893, 6.309, 12.049], [7.686, 3.863, 11.033], [6.084, 8.584, 9.501], [1.839, 3.95, 20.148], [9.76, 7.853, 18.55], [9.789, 1.449, 21.809], [10.968, 4.955, 25.463], [2.911, 4.961, 25.502], [8.479, 3.213, 23.694], [3.308, 1.307, 20.133], [1.763, -0.294, 25.083], [9.126, 1.391, 17.88], [11.006, 3.205, 23.506], [2.912, 8.455, 25.503], [4.458, 7.321, 15.362], [5.713, 4.967, 25.444], [11.103, -0.176, 21.457], [4.344, 8.46, 23.968], [11.015, 3.206, 21.428], [2.631, 6.773, 16.751], [3.582, 5.31, 18.017], [5.714, 1.466, 25.446], [4.594, 8.477, 21.788], [11.005, 6.707, 23.506], [5.754, 6.712, 23.486], [1.801, 1.564, 21.406], [4.6, 1.399, 21.834], [9.596, 4.963, 23.99], [5.038, 6.799, 19.765], [9.596, 1.463, 23.99], [1.764, 6.708, 25.085], [8.481, 6.715, 23.695], [7.004, -0.285, 25.078], [5.713, 8.464, 25.442], [3.502, 8.312, 20.037], [1.765, 3.207, 25.085], [3.225, -0.293, 23.685], [5.753, 3.21, 23.49], [2.368, 6.79, 20.376], [7.759, 6.705, 19.983], [4.527, 4.981, 21.767], [7.006, 3.214, 25.078], [9.769, 4.807, 21.749], [7.164, 8.499, 21.667], [8.153, 4.965, 25.507], [4.69, -0.232, 19.752], [3.228, 3.21, 23.688], [10.968, 8.463, 25.462], [8.718, 8.549, 20.237], [7.035, 4.849, 21.572], [2.915, 1.456, 25.502], [9.958, -0.199, 19.816], [7.006, 6.715, 25.075], [7.089, 1.445, 21.362], [2.167, 9.814, 20.292], [6.156, 6.714, 21.438], [8.507, 4.743, 20.152], [3.368, 8.26, 17.962], [4.345, 1.46, 23.971], [8.156, 1.466, 25.512], [8.477, -0.284, 23.696], [5.892, 3.134, 21.316], [8.153, 8.466, 25.508], [4.344, 4.962, 23.97], [6.029, -0.301, 21.344], [3.225, 6.71, 23.683], [9.595, 8.466, 23.989], [9.928, 8.635, 21.8], [1.894, 0.536, 14.874], [4.449, 3.088, 19.854], [5.752, -0.287, 23.489], [10.973, 1.457, 25.459], [11.004, -0.297, 23.503], [3.401, 5.155, 20.035], [8.563, 1.381, 19.794], [7.791, 9.593, 13.016], [8.87, 6.983, 16.246], [6.353, 7.132, 17.465], [10.369, 5.972, 11.588], [0.793, 6.087, 17.195], [2.261, 3.26, 13.846], [9.808, 3.072, 19.822], [8.213, 4.993, 14.48], [4.459, -0.086, 17.263], [6.466, 2.814, 13.212], [5.829, 0.27, 13.952], [7.42, 10.036, 19.669], [8.196, 1.737, 15.848], [1.75, 8.17, 15.642], [11.212, 9.99, 17.519], [5.134, 3.348, 17.342], [11.201, 3.376, 17.689], [2.736, 1.408, 18.212], [3.491, 9.349, 14.004], [7.21, 3.232, 19.57], [10.322, 7.827, 14.425]]}, "run_times": ["melt and quench of 2 cells with the learned potential PET-MAD, 64 runs (165 atoms): 3,746 to 5,618 s each on 4 vCPUs (AMD EPYC).", "r²SCAN relaxation, 124 runs (165 atoms): 135 to 843 s each on 16 vCPUs (AMD EPYC, Intel Xeon).", "HSE06 single point, 4 runs (165 atoms): 507 to 550 s each on 16 vCPUs (AMD EPYC)."]}